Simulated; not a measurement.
{"formula": "BaIr6Al12", "space_group": "R-3m", "property": "Bader charges", "method": {"name": "r²SCAN, with Bader's analysis of the density", "program": "our DFT code", "known_error": "In our tests on over 100 crystals, our DFT code's and VASP's mean charges of an element differed by 0.01 e in the median, and by about 0.3 e at most, in perchlorates, where our DFT code's match a calculation with all the electrons."}, "notes": ["Sites are numbered by element in the order of the structure's list, and are given only where an element's atoms differ by 0.05 e or more.", "A Bader charge is not an oxidation state: in a salt it's usually smaller, and in an alloy it also counts how the atoms share the space.", "Our own script averages the atoms' charges, and gives any maximum of the density on a bond between two like atoms of a non-metal or metalloid to those atoms.", "Electrons between the atoms, as in an electride, count as an atom's unless the density has a maximum there.", "The values leave out spin–orbit coupling."], "structure": {"cell": {"a": 11.493, "c": 8.56}, "sites": [["Ba", "3a", 0, 0, 0], ["Ir", "18h", 0.1362, 0.8638, 0.5973], ["Al", "18g", 0.379, 0, 0.5], ["Al", "18h", 0.0956, 0.9044, 0.3248]], "relaxed_in": "r²SCAN", "starting_structure": "a calculated one from the Alexandria database"}, "values": {"mean_charges_e": {"Ba": 1.23, "Ir": -3.91, "Al": 1.85}, "charges_of_unlike_sites_e": {"Al1": 2.01, "Al2": 1.7}, "mean_basin_volumes_Å3": {"Ba": 26.8, "Ir": 35.2, "Al": 7.4}}, "ground_state": {"method": "r²SCAN", "program": "our DFT code", "energy_above_hull_meV_per_atom": 32, "magnetic_order": "none"}, "run_times": {"this_property": ["Our DFT code, r²SCAN single point with Bader charges (19 atoms, 7×7×7 k-mesh): 24 s on 16 vCPUs (AMD EPYC)."]}}